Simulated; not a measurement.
{"formula": "Th2PuN5", "space_group": "C2/c", "property": "refractive index and optical absorption", "method": {"name": "r²SCAN by independent particles, moved to HSE06's gap, without excitons, local fields, phonons or spin–orbit coupling", "program": "dft", "known_error": "We have no test on magnets, and in our tests on 54 other crystals with direct gaps over 1.2 eV, it missed the refractive index measured below the gap by 3% on average."}, "notes": ["In a magnet one shift for all transitions is crude, and those within an ion's own shell, which colour many such crystals, are missing. With Pu, spin–orbit coupling could lower the edge by anything from almost nothing to about 1.2 eV, and no value from this spectrum is corrected for that. If p, d or f levels of Pu form a band edge, spin–orbit coupling mixes them, which can brighten a weak or forbidden transition, though not one that parity forbids, and can shrink the spread between polarisations. r²SCAN misplaces the f levels of Pu, so the transitions from or to them are unreliable.", "Spin–orbit coupling, which is left out, splits a partly filled f shell, and may change the gap and this spectrum markedly.", "The onsets share the error of HSE06's gap. We have no test on such magnets, and in our tests on four magnetic dioxides of actinides HSE06 missed the measured gap by 0.3 eV on average.", "The remaining notes are on the crystal's structure and ground state.", "A partly filled 5f shell has several states in r²SCAN, and a calculation can end in one that is up to 0.1 eV per atom above the lowest, with another gap and another ranking of the magnetic orders.", "r²SCAN puts the filled 5f levels of plutonium too high and the empty ones too low, so the real gap may be much wider than r²SCAN's.", "With spin–orbit coupling a gap in r²SCAN is usually too narrow, so it needn't be nearer the real one than the gap without.", "r²SCAN can choose the wrong magnetic order, or give one to a crystal that really has none."], "caution": "The crystal's structure or ground state is in some doubt; see the notes after the results.", "values": {"refractive_index_at_long_wavelengths": 3.19, "electronic_permittivity": 10.2, "refractive_index_at_589_nm": 3.69, "refractive_index_at_589_nm_by_polarisation": {"perpendicular to the ab plane": 3.45, "along b": 3.81, "along a": 3.85}, "birefringence_at_long_wavelengths": 0.148, "birefringence_at_589_nm": 0.398, "abbe_number": null, "onset_of_direct_absorption_at_1_per_μm_eV": 1.57, "onset_above_band_gap_eV": 0.18, "onset_of_direct_absorption_at_10_per_μm_eV": 1.87, "direct_absorption_at_589_nm_per_μm": 17, "efficiency_of_an_ideal_solar_cell_0.5_μm_thick_by_direct_absorption_percent": 28.6}, "structure": {"cell": {"a": 11.72, "b": 5.636, "c": 7.929, "beta": 110.56}, "sites": [["Th", "8f", 0.1682, 0.4661, 0.3291], ["Pu", "4a", 0, 0, 0], ["N", "4e", 0, 0.1663, 0.25], ["N", "8f", 0.1289, 0.2269, 0.0276], ["N", "8f", 0.1559, 0.2522, 0.6012]], "relaxed_in": "r²SCAN", "starting_structure": "a calculated one from the Alexandria database"}, "ground_state": {"method": "r²SCAN", "program": "dft", "energy_above_hull_meV_per_atom": 60, "magnetic_order": "antiferromagnetic"}, "notes_on_the_results": {"notes": ["Every transition is moved up by 0.51 eV, which makes the least direct gap 1.39 eV, as in HSE06. That is also its band gap.", "The transition across r²SCAN's least direct gap is weak: its Kane energy 2|p|²/m is 0.11 eV, as a mean over polarisations. The first transition at that point whose mean Kane energy is 1 eV or more lies 2.87 eV higher.", "Some polarisation reaches 1 per μm at 1.42 eV, and at 1.69 eV all of them do, a spread of 0.27 eV. The first polarisation lies at 14° from a and the last along b, 90° apart.", "Up to 8 eV, the mean ε₂, smoothed by 0.1 eV, has peaks of 8.0 at 2.9 eV and 9.3 at 5.6 eV.", "Light of 589 nm lies above the direct gap, so the index there is the real part of a complex one, which we haven't tested and which can change fast with the wavelength. The mean index doesn't rise from 656 nm to 486, where it is 4.05 and 3.39, so it has no Abbe number.", "Sunlight (AM1.5G) offers 33.2 mA/cm² above the band gap of 1.39 eV, of which a film 500 nm thick on a mirror, with no reflection at its front, absorbs 28.4. With only the radiative loss of a perfect absorber with that gap, a film's efficiency would be 28.6%.", "The remaining notes are on the crystal's structure and ground state.", "The ground state's moments on plutonium are the spins alone, without the orbital moments that spin–orbit coupling brings. The real moments on plutonium, and their order, may be quite different, or they may vanish."]}, "run_times": {"this_property": ["HSE06 single point with band energies (32 atoms, 18 k-points, bands at 7 k-points, spin-polarised): 15 min on 16 vCPUs (Intel Xeon).", "PBEsol+U single point, 6 runs (32 atoms, 9 k-points, spin-polarised): 23 to 50 s each on 4 vCPUs (AMD EPYC), summing to 4.1 min.", "PBEsol+U search for the lowest filling of the orbitals (32 atoms, 9 k-points, spin-polarised, light settings): 2.9 min on 4 vCPUs (AMD EPYC).", "HSE06 single point (32 atoms, 18 k-points, spin-polarised): 15 min on 16 vCPUs (Intel Xeon).", "r²SCAN single point with independent-particle optics, 2 runs (32 atoms, 96 k-points, spin-polarised): 2.9 min (1 k-point for the optics, 186 empty bands) and 89 min (246 empty bands, k·p interpolation between the k-points) on 16 vCPUs (Intel Xeon).", "Together these used 33 vCPU-hours."]}}